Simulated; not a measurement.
{"formula": "Sc4SeS5", "space_group": "C2/m", "property": "surface energy and band edges", "of": {"face": "(2 0 1)", "termination": "half a plane of Se, with S at 0.89 Å beneath it as cut"}, "method": {"name": "r²SCAN on a slab, with HSE06 for the band edges that are marked so", "program": "dft", "known_error": "In our tests on ten faces, ionisation energies were on average 0.4 eV off in HSE06 and 0.8 in r²SCAN, and up to 1.1 and 1.7 too low (MgO), and seven faces' affinities 0.3 and 0.4 eV off on average, and up to 0.9 and 1.2; the surface energy is untested."}, "notes": ["The cut leaves half of one plane on each side, and a face that ends in a whole plane can have very different values.", "The cut breaks 6.4 Sc–Se (2.77 to 2.82 Å) and 4.3 Sc–S (2.61 Å) bonds per nm², for the two new faces together.", "The slab is bare and stoichiometric. A learned potential (PET-OMat) chose its cut and starting positions, from which r²SCAN relaxed it, with its middle held. A reconstruction may have been missed."], "caution": "The crystal's structure or ground state is in some doubt; see the notes after the results.", "values": {"surface_energy_J_per_m2": 0.53, "ionisation_energy_eV": 6.33, "electron_affinity_eV": 5.9, "ionisation_energy_hse06_eV": 6.66, "electron_affinity_hse06_eV": 5.67, "gap_at_face_eV": 0.44, "tensile_surface_stress_averaged_over_directions_N_per_m": -0.3, "outer_atoms_move_out_from_slab_middle_A": {"Se": -0.1}}, "structure": {"cell": {"a": 16.132, "b": 3.732, "c": 7.65, "beta": 105.49}, "sites": [["Sc", "4i", 0.1809, 0, 0.1175], ["Sc", "4i", 0.495, 0, 0.7297], ["Se", "2a", 0, 0, 0], ["S", "2c", 0, 0, 0.5], ["S", "4i", 0.3386, 0, 0.1343], ["S", "4i", 0.3379, 0, 0.674]], "relaxed_in": "r²SCAN", "starting_structure": "a calculated one from the Alexandria database", "slab": {"atoms": 100, "thickness_A": 23.8, "surface_cell": {"a": 7.46, "b": 12.65, "gamma": 81.5}}}, "ground_state": {"method": "r²SCAN", "program": "dft", "energy_above_hull_meV_per_atom": 95, "magnetic_order": "none"}, "notes_on_the_results": {"notes": ["The remaining notes are on the crystal's structure and ground state.", "In r²SCAN, a gap as narrow as this crystal's is often half the real one, or less."]}, "run_times": {"this_property": ["The learned potential PET-OMat, first guess at the structure, which DFT may not use (10 atoms): 7 s on 4 vCPUs (Intel Xeon).", "The learned potential PET-OMat, screening and relaxations of candidate slabs, 4 runs (at most 128 atoms): from 38 s (1 face) to 3.7 min (16 faces) on 16 vCPUs, summing to 6.7 min.", "r²SCAN relaxation in a fixed cell, 5 runs (cell with vacuum): from 15 s (20 atoms, 18 k-points, 7 steps) to 93 s (100 atoms, 6 k-points, 6 steps) on 16 vCPUs (AMD EPYC), summing to 3.4 min.", "r²SCAN single point, 7 runs (cell with vacuum): from 9 s (20 atoms, 32 k-points) to 75 s (100 atoms, 12 k-points) on 16 vCPUs (AMD EPYC), summing to 3.8 min.", "r²SCAN single point (20 atoms, 15 k-points, cell with vacuum): 16 s on 4 vCPUs (AMD EPYC).", "r²SCAN single point (10 atoms, 160 k-points): 18 s on 4 vCPUs (Intel Xeon).", "r²SCAN single point, 3 runs: from 7 s (20 atoms, 80 k-points) to 28 s (60 atoms, 12 k-points, cell with vacuum) on 16 vCPUs (AMD EPYC), summing to 44 s.", "r²SCAN single point with band energies, 3 runs (cell with vacuum): from 29 s (30 atoms, 32 k-points, bands at 26 k-points) to 2.6 min (100 atoms, 12 k-points, bands at 17 k-points) on 16 vCPUs (AMD EPYC), summing to 4.3 min.", "r²SCAN single point with band energies, 2 runs (10 atoms, bands at 1 k-point): 11 s (80 k-points) and 11 s (96 k-points) on 4 vCPUs (AMD EPYC).", "HSE06 single point with band energies (10 atoms, 80 k-points, bands at 2 k-points): 24 s on 16 vCPUs (Intel Xeon).", "HSE06 single point, 3 runs (cell with vacuum): from 46 s (20 atoms, 15 k-points) to 4.7 min (60 atoms, 6 k-points) on 16 vCPUs (AMD EPYC), summing to 7.2 min.", "r²SCAN relaxation in a fixed cell (60 atoms, 6 k-points, cell with vacuum, 6 steps): 44 s on 16 vCPUs (Intel Xeon).", "Together these used 7.3 vCPU-hours.", "These runs were for 3 cuts of its faces together."]}}